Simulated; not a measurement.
{"formula": "Ag2HgSiS4", "space_group": "Pmn2_1", "property": "point defect", "of": {"defect": "Ag vacancy"}, "method": {"name": "HSE06 supercell at one k-point, with the atoms held where r²SCAN left them after a search in PBEsol, and corrected for its size", "program": "VASP 6.6.1, with our DFT code for the band gap and the permittivities, and pydefect 0.10.1 for the correction"}, "notes": ["Charges from +1 to −1 were calculated, in a supercell of 48 atoms whose images lie 9.7 Å apart. There, at one mean-value k-point, away from Γ, VASP relaxed eight defect structures with PBEsol, and then, with r²SCAN, the best at each charge that the defect held. A relaxation stops, often at its first step in the second functional, once it is predicted to gain under 4 meV more in the first or 8 meV in the second, and that gain is counted. One that runs out of steps may have up to 50 meV left. The size correction (after Kumagai and Oba) uses a static permittivity of 9.7 to 16.7 by axis.", "VASP then ran HSE06 on three of the defect's structures and on the perfect cell, with the atoms held. Those are the states that were stable in r²SCAN or might become so, and the hybrid hasn't tested any other charge. The valence-band top is the perfect cell's highest level, moved by r²SCAN's step from its k-point to the true top, and the gap of 1.7 eV is HSE06's by our DFT code. These values leave out spin–orbit coupling, which hardly changes the ground state's gap.", "Only the nearest neighbours are listed, so longer bonds may be left out.", "The remaining notes are on the crystal's structure and ground state.", "r²SCAN puts Cu's and Ag's filled d levels too high, so such a compound's gap is typically 0.6 to 1.1 eV too narrow, and can close."], "caution": "Some of these results are doubtful; see the notes after them.", "values": {"host_band_gap_eV": 1.65, "stable_charges": [1, -1], "further_charges_may_be_stable": true, "transition_levels": [{"charges": "+1/-1", "above_valence_band_eV": 0.1, "below_conduction_band_eV": 1.56}]}, "structure": {"cell": {"a": 7.665, "b": 7.04, "c": 6.636}, "sites": [["Ag", "4b", 0.2412, 0.1707, 0], ["Hg", "2a", 0, 0.3673, 0.4858], ["Si", "2a", 0, 0.6756, 0.9825], ["S", "2a", 0, 0.3913, 0.8726], ["S", "2a", 0, 0.6852, 0.3037], ["S", "4b", 0.2252, 0.827, 0.8778]], "relaxed_in": "r²SCAN", "starting_structure": "a guess, made by putting other elements into another crystal's structure, and relaxing or resizing it with learned potentials"}, "ground_state": {"method": "r²SCAN", "program": "our DFT code", "energy_above_hull_meV_per_atom": 0, "magnetic_order": "none"}, "notes_on_the_results": {"notes": ["As the Fermi level rises through the gap, the defect's charge goes from +1 to −1. (+1/−1) lies 0.10 eV above the valence-band top and 1.56 eV below the conduction-band bottom. It takes more than one electron at once, but there the charge 0 lies 0.02 eV higher by a hydrogen-like estimate, so near that a negative U isn't shown.", "Counting from the valence-band top, the study from r²SCAN's energies, in the same gap, has (+1/0) at 0.05 eV; (0/−1) shallow, about 0.074 eV from the valence-band top by a hydrogen-like model.", "At a charge of −1, its 4 nearest S (at first 2.52 to 2.58 Å away) move about 0.15 Å inwards. At a charge of +1, one Ag atom nearby moves 1.2 Å, and then has 3 S at 2.47 to 2.83 Å and 1 Ag at 2.96 Å, while one other Ag atom moves 0.7 Å away from the site, and two S have formed a bond of 2.10 Å.", "In HSE06 some of the charge is in a band at a charge of 0, so that state is left out.", "A charge of 0 came out stable in r²SCAN, and here its energy is only an estimate, so the level that skips it may be false.", "The level (+1/−1) lies so near the valence-band top that the charge +1 may not be stable."], "on_the_method": {"known_error": "This sort of defect wasn't checked systematically, but donors' levels deeper than 0.1 eV were 0.3 eV from measured ones on average, and anion vacancies' 0.5 eV."}}, "run_times": {"this_property": ["Our DFT code, r²SCAN single point (16 atoms, 36 k-points): 14 s on 4 vCPUs (AMD EPYC).", "Our DFT code, HSE06 single point (16 atoms, 54 k-points): 2.8 min on 16 vCPUs (AMD EPYC).", "Our DFT code, r²SCAN single point with band energies (16 atoms, 54 k-points, bands at 4 k-points): 20 s on 4 vCPUs (AMD EPYC).", "Our DFT code, r²SCAN DFPT Γ-point phonons, permittivity and Born charges with their ground state (16 atoms, 72 k-points, 294-point k-mesh for the density and further k-points of its own for the field's response): 4.0 min on 16 vCPUs (AMD EPYC).", "Our DFT code, r²SCAN DFPT Γ-point phonons with their ground state (16 atoms, 250 k-points): 3.8 min on 16 vCPUs (AMD EPYC).", "pydefect, finite-size charge corrections, 10 runs: 2 to 3 s each on 4 vCPUs, summing to 22 s.", "Its runs, timed or not, include those on the perfect crystal, and the semilocal search for the defect's structures."]}}